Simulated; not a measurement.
{"formula": "Hf2IrGe2", "space_group": "C2/m", "property": "Mössbauer parameters", "of": {"nucleus": "193Ir"}, "method": {"name": "r²SCAN", "program": "dft", "known_error": "These runs use's own PAW data, which differ from the ground state's."}, "notes": ["Spin–orbit coupling is left out, which can move the gradients at and beside Hf and Ir. In our tests it moved some heavy elements' by next to nothing, and Bi's in Bi₂Se₃ by over half.", "Where the asymmetry is near 1, the signs and Vzz's axis say little."], "values": {"sites": {"Ir": {"isomer_shift_mm_per_s": 0.76, "quadrupole_splitting_mm_per_s": 2.22, "Vzz_1e21_V_per_m2": 12.6, "asymmetry": 0.95, "Vzz_axis": "at 62° to its shortest bond (to Ge)"}}}, "structure": {"cell": {"a": 9.929, "b": 4.029, "c": 9.877, "beta": 116.72}, "sites": [["Hf", "4i", 0.0065, 0, 0.1778], ["Hf", "4i", 0.1828, 0, 0.6143], ["Ir", "4i", 0.2837, 0, 0.1742], ["Ge", "4i", 0.3567, 0, 0.9544], ["Ge", "4i", 0.4564, 0, 0.6125]], "relaxed_in": "r²SCAN", "starting_structure": "a calculated one from the Alexandria database"}, "ground_state": {"method": "r²SCAN", "program": "dft", "energy_above_hull_meV_per_atom": 42, "magnetic_order": "none"}, "notes_on_the_results": {"notes": ["The parameters are for atoms at rest. Velocities are for the γ ray of 73 keV. The splitting has the sign of eQVzz, for the ground level's tabulated quadrupole moment Q of +751 mb (Stone, IAEA, INDC(NDS)-0833, 2021).", "By Löwdin's projections in the DFT code, Ir's d orbitals hold 8.03 electrons, and dxy + dx²−y² − (dxz + dyz)/2 − dz² is +0.01, with z along the axis of Vzz. These counts move charge from anions to cations, so they compare only between sites with like neighbours, and to about 0.03 electron. A positive imbalance makes Vzz more positive, but uneven p orbitals, which aren't counted, often outweigh it.", "The isomer shift is against Ir metal, from the density at the nucleus by a straight line that is fitted to the measured shifts of 7 sites. So few sites make the known error itself unsure, and five of them are complex ions, which we calculated in salts of our own choice.", "The remaining notes are on the crystal's structure and ground state.", "Another structure of this formula, one from Alexandria in space group P4/mbm, lies 5 meV per atom below the crystal."]}, "run_times": {"this_property": ["r²SCAN single point with electric field gradients (10 atoms, 2,400 k-points): 78 s on 16 vCPUs (Intel Xeon).", "r²SCAN single point with electric field gradients on a coarser k-mesh as a check (10 atoms, 1,024 k-points): 54 s on 16 vCPUs (Intel Xeon).", "r²SCAN single point (10 atoms, 540 k-points): 40 s on 16 vCPUs (Intel Xeon).", "Together these used 46 vCPU-minutes."]}}